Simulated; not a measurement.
{"formula": "Zn3GaAl", "space_group": "C2/m", "property": "plasma frequency and Fermi velocity", "method": {"name": "r²SCAN", "program": "The DFT code and BoltzTraP2 26.3.1", "known_error": "In our tests on 28 metals, its plasma frequencies missed the measured ones by 13% in the median and were mostly too high, most of all in the magnets Fe and FeSn, at 1.7 and 2.6 times the measured."}, "notes": ["BoltzTraP2 interpolated the bands from 2633 irreducible k-points. The sums over the Fermi surface are at 300 K, without spin–orbit coupling. The plasma frequency is Drude's, unscreened. All electrons are taken to have one mean free path λ, which isn't calculated. Correlations that make electrons heavier are left out."], "values": {"plasma_frequency_eV": 6.84, "rms_fermi_velocity_1e5_m_per_s": 10.4, "resistivity_times_mean_free_path_1e-16_ohm_m2": 11.8, "lowest_plasma_frequency_eV": 6.6, "highest_plasma_frequency_eV": 7.27, "resistivity_times_mean_free_path_along_best_axis_1e-16_ohm_m2": 10.5, "resistivity_times_mean_free_path_along_worst_axis_1e-16_ohm_m2": 12.8}, "structure": {"cell": {"a": 12.319, "b": 10.205, "c": 2.626, "beta": 89.33}, "sites": [["Zn", "4i", 0.1773, 0, 0.3011], ["Zn", "8j", 0.1677, 0.2936, 0.2601], ["Ga", "4g", 0, 0.1409, 0], ["Al", "4i", 0.4033, 0, 0.2445]], "relaxed_in": "r²SCAN", "starting_structure": "a calculated one from the Alexandria database"}, "ground_state": {"method": "r²SCAN", "program": "dft", "energy_above_hull_meV_per_atom": 113, "magnetic_order": "none"}, "notes_on_the_results": {"notes": ["The plasma frequency is 7.27 eV at 12° from [10−1], 6.62 along b and 6.60 at 24° from c, with a root mean square of 6.84. On their own k-mesh, these sums have 0.27 states per eV and atom at the Fermi level.", "The resistivity times λ is 10.5 × 10⁻¹⁶ Ω m² at 27° from [10−1], 12.5 at 39° from c and 12.8 along b, with a harmonic mean of 11.8.", "The remaining notes are on the crystal's structure and ground state.", "Another structure of this formula, one from Alexandria in space group P6_3mc, lies 52 meV per atom below the crystal."]}, "run_times": {"this_property": ["r²SCAN single point with band energies, 9 runs (10 atoms, 256 k-points): from 5 s (bands at 130 k-points) to 29 s (bands at 878 k-points) on 16 vCPUs, summing to 2.4 min.", "BoltzTraP2, band interpolation and Boltzmann transport, 4 runs (10 atoms): from 10 s (6 bands, 130 irreducible k-points) to 41 s (6 bands, 2,633 irreducible k-points) on 4 vCPUs (AMD EPYC), summing to 74 s.", "Together these used 44 vCPU-minutes."]}}